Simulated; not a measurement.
{"material": "A free film of non-polar orthorhombic (Pbcn) HfO2 with (110) faces, 4 layers of cations thick, at its crystal's own lattice, with 2 × (H2O taken up) on each face of the cell", "series": ["A free film of non-polar orthorhombic (Pbcn) HfO2 with (110) faces, 4 layers of cations thick, at its crystal's own lattice, with both faces ended alike. What changes is the ending.", "A free film of a compound in the phase non-polar orthorhombic (Pbcn) with (110) faces, 4 layers of cations thick, at its crystal's own lattice, with 2 × (H2O taken up) on each face of the cell. What changes is the compound.", "A free film of non-polar orthorhombic (Pbcn) HfO2 with (110) faces, 4 layers of cations thick, at its crystal's own lattice, with n × (H2O taken up) on each face of the cell. What changes is the number n."], "method": "Plane-wave PAW DFT in VASP 6.6.1, with static nuclei and a 600 eV cutoff, on a neutral periodic film of Hf16O36H8 with 14 Å of vacuum and a dipole correction. It was cut from the crystal's r²SCAN+rVV10 structure (indexed on a cell of 4.899, 5.708 and 5.204 Å at 90.0°, 90.0° and 90.0°), with a face of 5.204 × 7.523 Å at 90.0°. Energies are on a 2×1 k-mesh that is shifted off Γ. Levels are on a 2×2 one with Γ, which can miss a band's edge, and so are HSE06's energies, as differences from r²SCAN+rVV10's. One-shot HSE06 is HSE06's energy and levels on r²SCAN+rVV10's orbitals, without self-consistency. There is no vibrational energy, substrate or electrode. The learned potential PET-MAD, with an electrostatic term of ours, relaxed 740 arrangements of a face on 2 cuts of the crystal, with the inside held, and then 72 whole films. It also relaxed 5 starts made from the forms that like films take at another thickness or strain, in a smaller cell or in a like compound. With steps from PET-MAD, r²SCAN+rVV10 relaxed 4 structures, and this is the lowest that keeps the phase. The others ended +0.10, +0.13 and +0.21 eV from it. No larger cell was searched, and no other phase unless this film or a like one fell into it. Every atom was free, with no symmetry. The other functionals' values are single points on that structure and on its crystal's. By our own marks, a film keeps its phase if at most a twentieth of its middle layers' bonds break, as few are new, and as vectors they lie within 0.35 Å of the crystal's on average. A bond that moves by over 1.2 Å counts as broken.", "known_errors": ["r²SCAN+rVV10's adsorption energies of water, with no vibrations, against 10 heats measured on oxides' powders: 39% off on average (our mark is 25%), and 10 are too large in size; the changes between them are 59% off (mark 50%), and 26 of 33 go the right way. This missed our marks.", "r²SCAN+rVV10's adsorption energies of water and ammonia, with no vibrations, against 6 from thermal desorption off single faces of TiO2 and MgO: 24% off on average (our mark is 25%), and 5 are too large in size; the changes between them are 40% off (mark 50%), and 6 of 6 go the right way. This met our marks.", "r²SCAN+rVV10's surface energies with water, against 7 measured on powders: 62% off on average (our mark is 25%), and 0 are too large in size; the changes between them are 92% off (mark 50%), and 13 of 17 go the right way. This missed our marks.", "The crystals' ionisation energies in HSE06, one-shot or self-consistent, against 9 from photoemission on oxides and GaN: 7% off on average (our mark is 10%), and 3 are too large in size; the changes between them are 71% off (mark 50%), and 24 of 27 go the right way. This missed our marks.", "A search with twice the effort, from another seed, found a lower form, by over 0.02 J/m², in 3 of 34 films with an ending or moved ions that keep their phase. The largest gain was 0.09 J/m², or 8% of their mean surface energy.", "The records give the forms so found, but a film with no such start may have missed as much.", "With hydrogen on the faces, the levels depend on which of several nearly tied arrangements is lowest. In 33 of our first 94 watered films with several forms, those within 0.1 eV of each other differed by over 0.5 eV in the vacuum's step, and by up to 1.9 eV, or 30% of an ionisation energy.", "In PBEsol, Quantum ESPRESSO's energies for each area differ from VASP's by 1.1% on average, in 82 of our bare films.", "On average over the 348 of our bare HfO2 films that had both, one-shot HSE06 differs from self-consistent HSE06 by 0.3% in the energy for each area, +0.05 eV (+0.6%) in the ionisation energy and +0.13 eV (+2.5%) in the gap.", "Another code, our DFT code, with its own PAW files, puts the polar, antipolar and tetragonal crystals' r²SCAN+rVV10 energies over the monoclinic's within 2.1 meV per cation of VASP's, and within 3.5%."], "thickness_at_the_crystal's_density_nm": 1.49, "r²SCAN+rVV10_phase": "Of the 60 bonds that its middle has as cut, it has broken 0, and it has made 0 new. As vectors they lie 0.01 Å from the crystal's. The coordination there is 5.9. So it keeps its phase.", "energies": {"about": "The film's energy over that of its crystal and the gases, for the area of its two faces, so it's their mean. The cell takes up 4 H2O, as free molecules at 0 K.", "surface_energy_J_per_m2": {"r²SCAN+rVV10": 0.075, "r²SCAN": -0.022, "PBEsol": -0.068, "LDA": -0.184, "one-shot HSE06": -0.009}, "the_compound's_usual_phase": "monoclinic (P2₁/c)", "the_film's_energy_over_that_phase's_crystal_and_the_gases_meV_per_cation": {"r²SCAN+rVV10": 143.3, "r²SCAN": 86.1, "PBEsol": 112.2, "LDA": 128.5, "one-shot HSE06": 62.6}, "its_own_crystal's_part_of_that_meV_per_cation": {"r²SCAN+rVV10": 120.4, "r²SCAN": 92.7, "PBEsol": 133.1, "LDA": 184.9, "one-shot HSE06": 65.4}, "coverage": "5.11 × (H2O taken up) per nm²", "energy_of_the_change_from_the_bare_film_eV": {"for": "each (H2O taken up)", "r²SCAN+rVV10": -2.133, "r²SCAN": -1.998, "PBEsol": -1.879, "LDA": -2.207, "one-shot HSE06": -1.814, "methods_agree_on_the_sign": "yes"}}, "r²SCAN+rVV10_stress": {"about": "The film's stress beyond its crystal's, as the mean of its two faces. It's positive where a face would shrink, and x is along the cell's first axis.", "surface_stress_N_per_m": {"xx": -0.37, "yy": 0.34, "xy": -0.02}}, "levels_eV": {"the_top's_vacuum_over_the_bottom's": {"r²SCAN+rVV10": -0.01, "r²SCAN": -0.01, "PBEsol": -0.01, "LDA": -0.01}, "about_the_edges": "Against the vacuum beside each face. The film's own edges are its last filled and first empty levels, wherever in the film they lie. The crystal's edges are those of the bulk, placed by the mean potential at the middle layers' cations, so they leave out surface states and confinement.", "the_film's_own_edges": {"r²SCAN+rVV10": {"top": {"ionisation_energy": 7.44, "electron_affinity": 1.92}, "bottom": {"ionisation_energy": 7.45, "electron_affinity": 1.93}, "gap": 5.52}, "one-shot HSE06": {"top": {"ionisation_energy": 8.2, "electron_affinity": 1.44}, "bottom": {"ionisation_energy": 8.21, "electron_affinity": 1.45}, "gap": 6.76}}, "the_crystal's_edges": {"r²SCAN+rVV10": {"top": {"ionisation_energy": 7.39, "electron_affinity": 2.01}, "bottom": {"ionisation_energy": 7.4, "electron_affinity": 2.01}, "gap": 5.39}, "one-shot HSE06": {"top": {"ionisation_energy": 8.13, "electron_affinity": 1.53}, "bottom": {"ionisation_energy": 8.14, "electron_affinity": 1.54}, "gap": 6.59}}, "change_in_the_crystal's_ionisation_energy_from_the_bare_film_as_the_faces'_mean": {"r²SCAN+rVV10": 0.33, "one-shot HSE06": 0.32, "methods_agree_on_the_sign": "yes"}}, "r²SCAN+rVV10_structure": {"about": "Coordinations are Hoppe's effective ones, with their weighted bond lengths. An anion's charge is Bader's, with its hydrogens'. A face's anions are those down to 1.2 Å under its outer layer of cations.", "space_group_within_0.05_A": "P2_1/c", "its_cut_leaves_two_like_faces": true, "the_crystal": {"coordination": 5.9, "bond_A": 2.081, "bader_charge_e": 2.67, "anions": ["8 O on 3 cations at 2.09 Å, -1.33 e"]}, "layers_of_cations_from_the_top": {"coordination": [5.8, 5.9, 5.9, 5.8], "bond_A": [2.078, 2.081, 2.081, 2.078], "bader_charge_e": [2.67, 2.67, 2.67, 2.67]}, "spacings_between_them_A": [3.717, 3.72, 3.718], "their_changes_from_the_crystal's_percent": [0.0, 0.1, 0.0], "each_face's_anions_and_any_foreign_ones_inside": {"top": ["4 O on 3 cations at 2.09 Å, -1.33 e", "2 OH on 1 cation at 1.99 Å, -0.66 e", "2 OH on 2 cations at 2.14 Å, -0.69 e"], "bottom": ["4 O on 3 cations at 2.09 Å, -1.33 e", "2 OH on 1 cation at 1.99 Å, -0.65 e", "2 OH on 2 cations at 2.14 Å, -0.69 e"]}, "cell_A": [[5.204, 0.0, 0.0], [0.0, 7.523, 0.0], [0.0, 0.0, 30.9]], "fractional_positions": {"H": "0.5451 0.3032 0.7736; 0.9551 0.8034 0.7735; 0.5505 0.0290 0.7414; 0.9502 0.5291 0.7413; 0.0493 0.9869 0.2585; 0.4490 0.4871 0.2585; 0.4537 0.2127 0.2264; 0.0446 0.7126 0.2264", "O": "0.4171 0.2340 0.7589; 0.0835 0.7343 0.7589; 0.5739 0.9291 0.7210; 0.9271 0.4294 0.7210; 0.4232 0.5496 0.6956; 0.0774 0.0497 0.6955; 0.5805 0.2375 0.6657; 0.9202 0.7375 0.6657; 0.0736 0.3574 0.6406; 0.4267 0.8576 0.6406; 0.5747 0.5058 0.5999; 0.9254 0.0060 0.5999; 0.0759 0.6263 0.5747; 0.4239 0.1262 0.5747; 0.5772 0.8137 0.5455; 0.9227 0.3136 0.5454; 0.0774 0.9343 0.5203; 0.4222 0.4345 0.5203; 0.5773 0.0813 0.4796; 0.9221 0.5815 0.4795; 0.0767 0.2021 0.4544; 0.4223 0.7021 0.4544; 0.5756 0.3895 0.4252; 0.9236 0.8895 0.4251; 0.0741 0.5098 0.4000; 0.4247 0.0100 0.4000; 0.5729 0.6582 0.3593; 0.9258 0.1584 0.3593; 0.0793 0.7785 0.3342; 0.4190 0.2784 0.3342; 0.9221 0.4663 0.3043; 0.5764 0.9663 0.3043; 0.0725 0.0867 0.2789; 0.4257 0.5869 0.2789; 0.9160 0.7816 0.2410; 0.5824 0.2818 0.2410", "Hf": "0.2541 0.2900 0.7021; 0.2467 0.7901 0.7021; 0.7466 0.4972 0.6587; 0.7538 0.9971 0.6587; 0.2483 0.3663 0.5818; 0.2517 0.8662 0.5818; 0.7501 0.0729 0.5385; 0.7495 0.5728 0.5385; 0.2499 0.9430 0.4614; 0.2493 0.4429 0.4614; 0.7477 0.6496 0.4181; 0.7512 0.1495 0.4181; 0.2457 0.5189 0.3411; 0.2529 0.0188 0.3411; 0.7454 0.2260 0.2977; 0.7529 0.7259 0.2977"}}, "run_times": ["a search of the faces with the learned potential PET-MAD, 7 runs (48 to 60 atoms): 159 to 612 s each on 16 vCPUs (AMD EPYC, Intel Xeon).", "relaxations with the learned potential PET-MAD, 5 runs (48 to 60 atoms): 24 to 82 s each on 8 vCPUs (AMD EPYC, Intel Xeon).", "a film's PBEsol single point in Quantum ESPRESSO (48 atoms): 545 s on 16 vCPUs (AMD EPYC).", "a crystal's PBEsol single point in Quantum ESPRESSO (12 atoms): 69 s on 8 vCPUs (Intel Xeon)."]}